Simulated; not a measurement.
{"formula": "CaLa6OsI12", "space_group": "R-3", "property": "Mössbauer parameters", "of": {"nucleus": "189Os"}, "method": {"name": "r²SCAN+rVV10", "program": "dft", "known_error": "In our tests its isomer shifts missed 5 measured ones by 0.18 mm/s on average, of a range of 5.3."}, "notes": ["The parameters are for atoms at rest. They are calculated with harder PAW data than usual. Velocities are for the γ ray of 36.2 keV. The coupling is eQVzz, for the ground level's tabulated quadrupole moment Q of +860 mb (Stone, IAEA, INDC(NDS)-0833, 2021).", "The hyperfine field rests on the calculated magnetic order, leaves out its orbital and dipolar parts, which can be as large, and isn't given as a value. It has hardly been tested at this nucleus, and may be several times off.", "The isomer shift is against a source of ¹⁸⁹Ir, from the density at the nucleus by a straight line that is fitted to the measured shifts of 5 sites. So few sites, none of them in an alloy, make the known error itself unsure, and three of them are complex ions, which we calculated in salts of our own choice. We haven't compared this nucleus's calculated couplings with measured ones.", "Spin–orbit coupling is left out, which can move the gradients at and beside Os and I. In our tests it moved some heavy elements' by next to nothing, and Bi's in Bi₂Se₃ by over half.", "The gradients are those of the magnetic state, whose order, uneven filling of the orbitals or slight distortion can give a site a gradient or an asymmetry that the structure's symmetry forbids.", "The remaining notes are on the crystal's structure and ground state.", "Without a U, r²SCAN+rVV10 can turn an insulating oxide or halide with moments into a metal.", "r²SCAN+rVV10 can give a metal moments that are too large, or that the real one lacks, and can choose the wrong order."], "caution": "The crystal's structure or ground state is in some doubt; see the notes after the results.", "structure": {"cell": {"a": 16.065, "c": 11.152}, "sites": [["Ca", "3a", 0, 0, 0], ["La", "18f", 0.0455, 0.1628, 0.3529], ["Os", "3b", 0, 0, 0.5], ["I", "18f", 0.0182, 0.5899, 0.163], ["I", "18f", 0.0503, 0.18, 0.8415]], "relaxed_in": "r²SCAN+rVV10", "starting_structure": "a calculated one from the Open Quantum Materials Database"}, "values": {"sites": {"Os": {"isomer_shift_mm_per_s": -3.09, "contact_hyperfine_field_T": null}}}, "ground_state": {"method": "r²SCAN+rVV10", "program": "dft", "energy_above_hull_meV_per_atom": 0, "magnetic_order": "ferromagnetic", "kind_of_order_is_decided_in_this_method": false}, "notes_on_the_results": {"notes": ["At Os the calculation gives a contact hyperfine field of −65.5 T, counted as positive along the crystal's net spin moment.", "By Löwdin's projections, Os's d orbitals hold 7.00 electrons, and dxy + dx²−y² − (dxz + dyz)/2 − dz² is −0.01, with z along the axis of Vzz. These counts move charge from anions to cations, so they compare only between sites with like neighbours, and to about 0.03 electron. A positive imbalance makes Vzz more positive, but uneven p orbitals, which aren't counted, often outweigh it.", "The remaining notes are on the crystal's structure and ground state.", "The magnetic order is undecided, since no order with opposed spins was tried.", "Spin–orbit coupling takes the ground state's density of states at the Fermi level from 0.39 to 0.29 per eV per atom."]}, "run_times": {"this_property": ["r²SCAN+rVV10 single point with electric field gradients, 2 runs (20 atoms, spin-polarised, 800 eV cutoff): 4.3 min (5×5×5 k-mesh) and 14 min (224 k-points) on 16 vCPUs (AMD EPYC).", "r²SCAN+rVV10 single point (20 atoms, 5×5×5 k-mesh, spin-polarised): 2.7 min on 16 vCPUs (AMD EPYC).", "Together these used 5.5 vCPU-hours."]}}